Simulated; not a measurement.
{"formula": "Hf4CoCu3", "space_group": "Pmm2", "property": "altermagnetism and spin splitting", "method": {"name": "r²SCAN", "program": "dft", "known_error": "Its classing of a given order agreed with a second analysis for all 137 antiferromagnets in our tests, so it is as sure as the calculated order and structure."}, "notes": ["The values leave out spin–orbit coupling.", "The remaining notes are on the crystal's structure and ground state.", "r²SCAN puts the magnetic metals Cr, Fe and Co too low in energy beside many of their compounds, so one that has been made can seem unstable, most of all where that element is among its competing phases.", "r²SCAN can give a metal moments that are too large, or that the real one lacks, and can choose the wrong order."], "values": {"is_altermagnet": false, "largest_spin_moment_within_a_sphere_μB": 0.88}, "structure": {"cell": {"a": 3.218, "b": 4.151, "c": 9.966}, "sites": [["Hf", "1a", 0, 0, 0], ["Hf", "1b", 0, 0.5, 0.3032], ["Hf", "1c", 0.5, 0, 0.5197], ["Hf", "1d", 0.5, 0.5, 0.7981], ["Co", "1a", 0, 0, 0.7385], ["Cu", "1b", 0, 0.5, 0.5772], ["Cu", "1c", 0.5, 0, 0.2318], ["Cu", "1d", 0.5, 0.5, 0.0794]], "relaxed_in": "r²SCAN", "starting_structure": "a calculated one from the Alexandria database"}, "ground_state": {"method": "r²SCAN", "program": "dft", "energy_above_hull_meV_per_atom": 61, "magnetic_order": "antiferromagnetic"}, "notes_on_the_results": {"notes": ["In the calculated order, spins are parallel out to 9.65 Å, and opposed in all of the Co–Co pairs at 9.97 Å and in all at 10.47 Å. The real crystal's pattern can be another.", "It isn't an altermagnet, since a translation takes one spin's atoms to the other's, which makes the two spins' bands the same at every k-point. None of the orders that were searched is one."]}}